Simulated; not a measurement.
{"formula": "TaNb3Ga2C2", "space_group": "P3m1", "property": "optical response and colour of a metal", "method": {"name": "r²SCAN", "program": "dft", "known_error": "In our tests on 21 metals, its reflectance near 633 nm missed the measured one by 4 percentage points in the median, but by 19 to 28 in copper, TiN and AuAl₂, and in an earlier test by 38 in VN."}, "notes": ["The spectrum is that of independent particles, without local fields or spin–orbit coupling. The free electrons' damping isn't calculated, but taken as 0.1 eV. The transitions between bands are smeared by 0.1 eV, and their lifetimes, which would smooth peaks and dips, are left out.", "A reflectance is a flat surface's at normal incidence, and the colour is that of its mirror reflection in daylight. They and ε are means over polarisations. The film is free-standing and has that mean ε, and the sunlight is AM1.5G. The sphere is far smaller than the wavelength, and a value for a range is a mean over photon energy. The dip is the lowest clear local minimum from 390 to 750 nm, and its place is only rough.", "The lowest plasmon is taken as the first energy at which ε₁ rises through zero with an ε₂ under 2, or under 5 if that zero is sharp. The strongest peak of energy loss can lie far higher. Over 8 eV ε₁ often grazes zero, so the plasmon can be many eV wide, and another zero could have counted. Its energy hasn't been tested against measurement."], "structure": {"cell": {"a": 3.13, "c": 13.559}, "sites": [["Ta", "1a", 0, 0, 0], ["Nb", "1a", 0, 0, 0.3186], ["Nb", "1b", "1/3", "2/3", 0.4993], ["Nb", "1b", "1/3", "2/3", 0.8197], ["Ga", "1a", 0, 0, 0.6595], ["Ga", "1b", "1/3", "2/3", 0.1592], ["C", "1c", "2/3", "1/3", 0.409], ["C", "1c", "2/3", "1/3", 0.9111]], "relaxed_in": "r²SCAN", "starting_structure": "a calculated one, made by putting other elements into a structure from the Materials Project or the Crystallography Open Database and relaxing it with the learned potential PET-OMat"}, "values": {"unscreened_plasma_energy_of_free_electrons_eV": 4.63, "least_unscreened_plasma_energy_over_polarisations_eV": 2.82, "polarisation_of_plasmon_and_onset": "across c", "lowest_plasmon_eV": 20.11, "interband_onset_eV": null, "reflectance_percent": {"450 nm": 48, "550 nm": 47, "633 nm": 47, "650 nm": 47}, "permittivity_at_633_nm": {"ε1": 8.0, "ε2": 17}, "dip_in_reflectance": {"wavelength_nm": 580, "reflectance_percent": 47}, "interband_ε2": {"0.5 eV": 27, "0.75 eV": 28, "1 eV": 25, "1.25 eV": 24, "1.5 eV": 18, "2 eV": 17, "3 eV": 19, "5 eV": 11}, "colour_CIELAB": {"L*": 74, "a*": 0, "b*": -1, "C*": 1}, "sunlight_absorbed_by_an_opaque_piece_percent": 47, "daylight_through_a_10_nm_film_percent": 24, "width_of_hyperbolic_range_eV": 0.0, "absorption_of_a_small_sphere_in_water_um2_per_um3": {"400 to 700 nm": 11, "700 to 1350 nm": 5.9}, "mean_interband_ε2_from_800_to_2500_nm": 24}, "ground_state": {"method": "r²SCAN", "program": "dft", "energy_above_hull_meV_per_atom": 6, "magnetic_order": "none"}, "notes_on_the_results": {"notes": ["The free electrons' plasma energy is 4.63 eV (5.3 across c and 2.8 along c). The plasmon is given for light polarised across c, where the crystal conducts best. That polarisation's ε₁ first rises through zero at 1.61 eV, but with an ε₂ of 17 that is too damped to count as a plasmon. The lowest zero that is sharp, or has little loss, is the plasmon at 20.11 eV.", "Up to 8 eV, the mean ε₂ of the transitions between bands has local peaks of 21 at 3.2 eV and 14 at 5.4 eV. For light polarised across c, the ε₂ of the transitions between bands is already over 1 at 0.3 eV, the lowest energy that is looked at, so no onset is given. A clear window, in which it stays under 1 just above the plasmon, is looked for only where the plasmon lies under 5 eV.", "The absorption of a small sphere of it in water has no strong, clear peak between 0.5 and 5 eV, but rises to 35 μm² per μm³ by 5 eV. The sphere's plasmon needs ε₁ near −3.5 and a small ε₂.", "From 5.40 eV to 6.98 eV, ε₁ is negative for one polarisation and positive for another, and that is the widest of several such stretches. But to count as hyperbolic it has to be larger in size than ε₂ in both, and no such range is 0.05 eV wide. Within that stretch it comes nearest at 5.76 eV, where ε is −3.2 + 11i across c and 3.1 + 10i along c."]}, "run_times": {"this_property": ["r²SCAN single point with independent-particle optics (8 atoms, 784 k-points, 100 bands, k·p interpolation between the k-points): 82 s on 4 vCPUs (AMD EPYC)."]}}